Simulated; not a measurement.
{"formula": "Ca2NiZn7", "space_group": "P-4m2", "property": "electric field gradients and quadrupole couplings", "method": {"name": "r²SCAN", "program": "our DFT code", "known_error": "In our tests on 74 crystals, 83 quadrupole couplings of various elements lay typically 10% from the measured ones, and within 25% four times in five, though small ones can be far off."}, "notes": ["The gradients are for atoms at rest. Vzz is the tensor's principal value of largest size. A coupling is the size of eQVzz/h, for the isotope's tabulated quadrupole moment Q (Stone, IAEA, INDC(NDS)-0833, 2021). A site's number counts its element's sites in the structure's order.", "The gradient at Ni is less sure than the known error says. In our repeats of gradients over 0.3 × 10²¹ V/m² that passed our other checks, our DFT code's and VASP's sizes differed by over a quarter at 17 of 48 sites of Ni and 12 of 44 of Ir, against 4% of all others."], "caution": "Some of these results are doubtful; see the notes after them.", "structure": {"cell": {"a": 4.043, "c": 10.911}, "sites": [["Ca", "2g", 0, 0.5, 0.2449], ["Ni", "1a", 0, 0, 0], ["Zn", "1b", 0.5, 0.5, 0], ["Zn", "1c", 0.5, 0.5, 0.5], ["Zn", "1d", 0, 0, 0.5], ["Zn", "2g", 0, 0.5, 0.6426], ["Zn", "2g", 0, 0.5, 0.872]], "relaxed_in": "r²SCAN", "starting_structure": "a calculated one from the Alexandria database"}, "values": {"sites": {"Ca": {"Vzz_1e21_V_per_m2": 0.67, "asymmetry": 0.0, "isotope": "43Ca", "quadrupole_coupling_size_MHz": 0.657, "highest_NQR_line_MHz": 0.141}, "Ni": {"Vzz_1e21_V_per_m2": -1.18, "asymmetry": 0.0, "isotope": "61Ni", "quadrupole_coupling_size_MHz": 4.63, "highest_NQR_line_MHz": 2.32}, "Zn1": {"Vzz_1e21_V_per_m2": 0.84, "asymmetry": 0.0, "Vzz_axis": "along c", "isotope": "67Zn", "quadrupole_coupling_size_MHz": 2.47, "highest_NQR_line_MHz": 0.741}, "Zn2": {"Vzz_1e21_V_per_m2": -2.66, "asymmetry": 0.0, "Vzz_axis": "along c", "isotope": "67Zn", "quadrupole_coupling_size_MHz": 7.85, "highest_NQR_line_MHz": 2.35}, "Zn3": {"Vzz_1e21_V_per_m2": -2.64, "asymmetry": 0.0, "Vzz_axis": "along c", "isotope": "67Zn", "quadrupole_coupling_size_MHz": 7.78, "highest_NQR_line_MHz": 2.33}, "Zn4": {"Vzz_1e21_V_per_m2": -1.68, "asymmetry": 0.2, "Vzz_axis": "along c (towards a neighbouring Zn)", "isotope": "67Zn", "quadrupole_coupling_size_MHz": 4.97, "highest_NQR_line_MHz": 1.48}, "Zn5": {"Vzz_1e21_V_per_m2": 2.25, "asymmetry": 0.99, "isotope": "67Zn", "quadrupole_coupling_size_MHz": 6.64, "highest_NQR_line_MHz": 1.76}}}, "ground_state": {"method": "r²SCAN", "program": "our DFT code", "energy_above_hull_meV_per_atom": 80, "magnetic_order": "none"}, "notes_on_the_results": {"notes": ["At Zn2, a coarser mesh of k-points changes the gradient by 9%.", "At Zn3, a coarser mesh of k-points changes the gradient by 9%.", "At Zn4, a coarser mesh of k-points changes the gradient by 6%.", "At Zn5, a coarser mesh of k-points changes the gradient by 6%.", "At Ca and Ni, a coarser mesh of k-points may change the gradient by up to a quarter, or by 0.04 × 10²¹ V/m² where it is small.", "Where the asymmetry is near 1, Vzz's sign and axis say little."]}, "run_times": {"this_property": ["Our DFT code, r²SCAN single point with electric field gradients (10 atoms, 2,250 k-points): 22 s on 16 vCPUs (AMD EPYC).", "Our DFT code, r²SCAN single point with electric field gradients (10 atoms, 968 k-points): 39 s on 4 vCPUs (AMD EPYC).", "Together these used 8.5 vCPU-minutes."]}}